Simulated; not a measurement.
{"formula": "Ba3PbBi6Se13", "space_group": "P2_1/m", "property": "relaxed structure and formation energy", "method": {"name": "r²SCAN+rVV10", "program": "dft"}, "notes": ["A learned potential took the relaxation's first steps, and DFT finished it. No distortion of lower symmetry was looked for, except any that an order of spins or orbitals brings, so the crystal may be unstable against one.", "The values with spin–orbit coupling rest on a further run, with no atom moved. All the others leave it out. In our tests on four compounds of Pb, formation energies lay 0.12 eV per atom below measured enthalpies on average without the coupling, and 0.03 below with it.", "The hull is built from a list of measured and predicted phases of these elements, in the same method. Most of those were relaxed by a learned potential and then loosely by DFT, which in a few left the potential's cell as it was.", "Without spin–orbit coupling, which lowers free atoms of Tl, Pb, Bi and Po, the cohesive energy is too high.", "A label such as Ba1 counts that element's sites, in the structure's order.", "The formation energy is relative to bcc Ba, fcc Pb, rhombohedral Bi and trigonal Se.", "Our list of phases has no other structure of this formula, so none was compared.", "Its band edges weren't searched for again with spin–orbit coupling, so its gap with that may be too wide. Its two gaps alone don't show whether spin–orbit coupling has inverted the bands.", "Without spin–orbit coupling, the gap in r²SCAN+rVV10 of a compound of Pb, Bi or Po can be far wider than the real one, as it is in PbTe and Bi₂Te₃.", "With spin–orbit coupling a gap in r²SCAN+rVV10 is usually too narrow, unless the bands are inverted, so it needn't be nearer the real one than the gap without."], "values": {"formation_energy_eV_per_atom": -1.014, "energy_above_hull_meV_per_atom": 0, "cohesive_energy_eV_per_atom": 3.63, "band_gap_eV": 0.81, "gap_is_direct": true, "least_direct_gap_eV": 0.81, "density_g_per_cm3": 6.96, "volume_Å3_per_atom": 30.09, "magnetic_order": "none", "formation_energy_with_spin_orbit_eV_per_atom": -0.936, "band_gap_with_spin_orbit_eV": 0.46, "least_direct_gap_with_spin_orbit_eV": 0.46, "dimensions_of_bonding": 3, "is_polar": false, "nearest_neighbours_Å": {"Bi–Se": 2.71, "Pb–Se": 3.0, "Ba–Se": 3.27}, "neighbours": {"Ba1": "9 Se at 3.28 to 3.60 Å", "Ba2 and Ba3": "8 Se at 3.27 to 3.50 Å", "Pb": "6 Se at 3.00 to 3.09 Å [PbSe₆ octahedron, angles 86 to 95°]", "Bi1 and Bi3": "6 Se at 2.74 to 3.19 Å", "Bi2 and Bi5": "6 Se at 2.82 to 3.06 Å [BiSe₆ octahedron, angles 83 to 95°]", "Bi4": "6 Se (3 at 2.72 to 2.82 and 3 at 3.17 to 3.26 Å)", "Bi6": "6 Se at 2.71 to 3.43 Å", "Se1": "5 Bi (2 at 2.98, 2 at 3.12 and 1 at 3.43 Å) and 1 Ba at 3.44 Å", "Se2 and Se11": "1 Bi at 2.71 to 2.75 Å and 4 Ba at 3.27 to 3.35 Å", "Se3, Se4 and Se9": "3 Bi at 2.82 to 3.15 Å and 2 Ba at 3.38 to 3.58 Å", "Se5 and Se8": "1 Bi at 2.72 to 2.74 Å, 2 Pb at 3.04 to 3.05 Å and 2 Ba at 3.30 Å", "Se6": "5 Bi (2 at 3.00, 2 at 3.17 and 1 at 3.19 Å) and 1 Pb at 3.09 Å", "Se7": "3 Bi (2 at 2.89 and 1 at 2.95 Å) and 1 Pb at 3.00 Å", "Se10": "5 Bi (2 at 2.94, 2 at 3.17 and 1 at 3.26 Å) and 1 Ba at 3.50 Å", "Se12": "3 Bi (2 at 2.84 and 1 at 3.06 Å) and 2 Ba at 3.42 and 3.60 Å", "Se13": "2 Bi at 2.83 Å (98° apart) and 3 Ba (2 at 3.54 and 1 at 3.55 Å)"}, "lowest_mixture_of_other_formulas": [{"formula": "BaBi2Se4", "space_group": "P-6", "share_of_atoms": 0.913, "formation_energy_eV_per_atom": -1.04, "structure_is_by_analogy": true}, {"formula": "PbSe", "space_group": "Fm-3m", "share_of_atoms": 0.087, "formation_energy_eV_per_atom": -0.669, "structure_is_from": "the Materials Project"}], "energy_above_that_mixture_meV_per_atom": -7}, "measured": ["Measured: density 7.081 g/cm³ (monoclinic, 168 K, X-ray density from cell).", "Measured: volume 29.56 Å³/atom (diffraction)."], "structure": {"cell": {"a": 17.346, "b": 4.274, "c": 18.671, "beta": 90.71}, "sites": [["Ba", "2e", 0.0177, 0.25, 0.3443], ["Ba", "2e", 0.2332, 0.25, 0.1772], ["Ba", "2e", 0.7524, 0.25, 0.2659], ["Pb", "2e", 0.4869, 0.25, 0.2478], ["Bi", "2e", 0.1732, 0.25, 0.5247], ["Bi", "2e", 0.3971, 0.25, 0.979], ["Bi", "2e", 0.4189, 0.25, 0.577], ["Bi", "2e", 0.6717, 0.25, 0.6178], ["Bi", "2e", 0.8109, 0.25, 0.0436], ["Bi", "2e", 0.9905, 0.25, 0.8834], ["Se", "2e", 0.1052, 0.25, 0.0347], ["Se", "2e", 0.1255, 0.25, 0.6645], ["Se", "2e", 0.2235, 0.25, 0.3634], ["Se", "2e", 0.2663, 0.25, 0.8764], ["Se", "2e", 0.3918, 0.25, 0.7211], ["Se", "2e", 0.4604, 0.25, 0.4113], ["Se", "2e", 0.5194, 0.25, 0.0902], ["Se", "2e", 0.6376, 0.25, 0.7598], ["Se", "2e", 0.6893, 0.25, 0.9422], ["Se", "2e", 0.6957, 0.25, 0.4449], ["Se", "2e", 0.8959, 0.25, 0.7669], ["Se", "2e", 0.9211, 0.25, 0.1726], ["Se", "2e", 0.9259, 0.25, 0.5135]], "relaxed_in": "r²SCAN+rVV10", "before_relaxation": {"source": "a calculated one from the Materials Project", "space_group": "P2_1/m", "cell": {"a": 17.595, "b": 4.334, "c": 18.941, "beta": 90.64}, "sites": [["Ba", "2e", 0.0176, 0.25, 0.3442], ["Ba", "2e", 0.2333, 0.25, 0.1759], ["Ba", "2e", 0.7522, 0.25, 0.2662], ["Pb", "2e", 0.4868, 0.25, 0.2486], ["Bi", "2e", 0.1732, 0.25, 0.525], ["Bi", "2e", 0.3969, 0.25, 0.9771], ["Bi", "2e", 0.4188, 0.25, 0.5773], ["Bi", "2e", 0.6717, 0.25, 0.6183], ["Bi", "2e", 0.812, 0.25, 0.0426], ["Bi", "2e", 0.9901, 0.25, 0.8819], ["Se", "2e", 0.1042, 0.25, 0.0345], ["Se", "2e", 0.1255, 0.25, 0.6642], ["Se", "2e", 0.2241, 0.25, 0.3633], ["Se", "2e", 0.2646, 0.25, 0.8773], ["Se", "2e", 0.392, 0.25, 0.7211], ["Se", "2e", 0.4609, 0.25, 0.4122], ["Se", "2e", 0.5183, 0.25, 0.0893], ["Se", "2e", 0.6377, 0.25, 0.7602], ["Se", "2e", 0.6891, 0.25, 0.9443], ["Se", "2e", 0.6955, 0.25, 0.4453], ["Se", "2e", 0.8948, 0.25, 0.7661], ["Se", "2e", 0.9215, 0.25, 0.1731], ["Se", "2e", 0.9263, 0.25, 0.5122]]}}, "notes_on_the_results": {"notes": ["Through its 9 Se, Ba1 shares faces with 4 Ba and 1 Bi, edges with 2 Ba and 4 Bi, and corners with 4 Ba and 5 Bi. Through its 8 Se, Ba2 shares faces with 3 Ba, edges with 1 Pb and 7 Bi, and corners with 2 Ba, 2 Pb and 4 Bi. Through its 8 Se, Ba3 shares faces with 3 Ba and 1 Bi, edges with 1 Pb and 4 Bi, and corners with 2 Ba, 2 Pb and 7 Bi. Through its 6 Se, Pb shares edges with 2 Ba, 2 Pb and 4 Bi, and corners with 4 Ba and 4 Bi. Through its 6 Se, each Bi shares a face with 0 to 1 Ba, edges with 1 to 4 Ba, 0 to 2 Pb and 5 to 8 Bi, and corners with 0 to 4 Ba, 0 to 3 Pb and 0 to 4 Bi (Bi–Se–Bi 174 to 177°).", "The relaxed crystal is itself among the listed phases, one from the Materials Project, and the Materials Project or the COD lists a sample in its space group.", "No moments survive from a start with parallel spins.", "The band gap is direct, at the zone-boundary point k = (0.5, 0, 0). Here k is in the reciprocal axes of the conventional cell."], "on_the_method": {"known_error": "On compounds with a large volume per atom in our tests, it missed measured formation enthalpies by 0.06 eV per atom and volumes by 1.7% on average. Its competing phases and elements may have used any of our builds. Put on one zero, their energies agreed within 0.13 meV per atom in nine of ten, but about one magnetic run in fifty ended in another state."}}, "run_times": {"relaxation_and_ground_state": ["The learned potential PET-MAD, first guess at the structure, which DFT may not use (46 atoms): 13 s on 4 vCPUs (AMD EPYC).", "r²SCAN+rVV10 single point, 3 runs (46 atoms): from 28 s (8 k-points) to 52 s (32 k-points) on 16 vCPUs (Intel Xeon), summing to 2.0 min.", "r²SCAN+rVV10 relaxation (46 atoms, 8 k-points, 6 steps): 60 s on 16 vCPUs (Intel Xeon).", "r²SCAN+rVV10 single point with band energies, 3 runs (46 atoms, 16 k-points): from 45 s (bands at 11 k-points) to 66 s (bands at 46 k-points) on 16 vCPUs (Intel Xeon), summing to 2.9 min.", "r²SCAN+rVV10+SOC single point with band energies (46 atoms, 8 k-points, bands at 13 k-points): 2.6 min on 16 vCPUs (Intel Xeon).", "Together these used 2.3 vCPU-hours."]}}